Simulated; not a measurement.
{"formula": "Ba3LaTa3O12", "space_group": "R3m", "property": "spin–orbit splittings at the band edges", "method": {"name": "r²SCAN with spin–orbit coupling", "program": "dft", "known_error": "In our tests on 11 semiconductors with no atom heavier than tellurium, r²SCAN's split-off energies were typically 5% under the measured ones (in Carrier and Wei, arXiv:cond-mat/0403409), while its gaps are usually too narrow, and its spin splittings have had only one test against measurement (Sakano et al., arXiv:1205.3005)."}, "notes": ["The bands, and so the gap, were made self-consistent with spin–orbit coupling, with no atom moved.", "Coordinates of k are in the reciprocal axes of the conventional cell.", "The remaining notes are on the crystal's structure and ground state.", "In a wide-gap oxide of Ti, V, Nb, Ta, Mo or W, the gap in r²SCAN is typically 0 to 15% below the measured edge of absorption, by our tests."], "values": {"r²SCAN_gap_without_the_coupling_eV": 3.8, "r²SCAN_gap_with_the_coupling_eV": 3.7, "valence_top_at": "Γ", "conduction_bottom_at": "Γ", "valence_spin_splitting_meV": 0, "valence_spin_splitting_coefficient_α_eV_Å": "under 0.05", "conduction_spin_splitting_meV": 0, "conduction_spin_splitting_coefficient_α_eV_Å": 0.12}, "structure": {"cell": {"a": 5.751, "c": 27.678}, "sites": [["Ba", "3a", 0, 0, 0], ["Ba", "3a", 0, 0, 0.1546], ["Ba", "3a", 0, 0, 0.5776], ["La", "3a", 0, 0, 0.722], ["Ta", "3a", 0, 0, 0.2901], ["Ta", "3a", 0, 0, 0.4434], ["Ta", "3a", 0, 0, 0.8664], ["O", "9b", 0.1662, 0.8338, 0.3241], ["O", "9b", 0.1656, 0.8344, 0.9091], ["O", "9b", 0.1685, 0.8315, 0.078], ["O", "9b", 0.1689, 0.8311, 0.4934]], "relaxed_in": "r²SCAN", "starting_structure": "a calculated one from the Materials Project"}, "ground_state": {"method": "r²SCAN", "program": "dft", "energy_above_hull_meV_per_atom": 42, "magnetic_order": "none"}, "notes_on_the_results": {"notes": ["Without the coupling, the conduction edge at the zone-boundary point k = (0, 0, 1.5) has three levels within 95 meV. With it, the second pair of levels there lies 14 meV higher than the first, and the third 325 meV higher. The closest fit to one threefold level has a split-off energy of 306 meV, with the reverse of the coupling's sign in p orbitals. That doesn't count as a value, since they may be unrelated f levels of La.", "Without the coupling, the valence edge isn't a threefold level that lies clear of the other bands, so it gets no split-off energy.", "Spins at the valence edge: the band's two branches lie within 1 meV of each other. Near Γ they have no splitting that is linear in k, or one with a coefficient under 0.05 eV Å. The fit gives about 0.006, which is too small to be resolved here.", "Spins at the conduction edge: the band's two branches lie within 1 meV of each other. Near Γ they part by 2αk, with a linear coefficient α of 0.12 eV Å across [0 0 1] and next to nothing along it. The spins circle round the point at right angles to k, in Rashba's pattern. Their component along any one axis makes up at most 50% of their squared length, with each direction of k weighted by its splitting squared. Rashba's pattern makes up 100% of the spins' squared length, with the same weights."]}, "run_times": {"this_property": ["r²SCAN+SOC single point with band energies (19 atoms, 32 k-points, with a search for the band edges over many further k-points): 53 s on 16 vCPUs (AMD EPYC)."]}}